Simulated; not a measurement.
{"formula": "Tl2HgF8", "space_group": "C2/m", "property": "spin–orbit splittings at the band edges", "method": {"name": "r²SCAN with spin–orbit coupling", "program": "dft", "known_error": "In our tests on 11 semiconductors with no atom heavier than tellurium, r²SCAN's split-off energies were typically 5% under the measured ones (in Carrier and Wei, arXiv:cond-mat/0403409), while its gaps are usually too narrow, and its spin splittings have had only one test against measurement (Sakano et al., arXiv:1205.3005)."}, "notes": ["The bands, and so the gap, were made self-consistent with spin–orbit coupling, with no atom moved.", "The crystal has an inversion, which with time reversal keeps every level twofold, so no band's spins are split.", "Coordinates of k are in the reciprocal axes of the conventional cell.", "The remaining notes are on the crystal's structure and ground state.", "The gap of a halide in r²SCAN is typically 25 to 35% too narrow, by our tests.", "With spin–orbit coupling a gap in r²SCAN is usually too narrow, so it needn't be nearer the real one than the gap without."], "values": {"r²SCAN_gap_without_the_coupling_eV": 1.49, "r²SCAN_gap_with_the_coupling_eV": 1.38, "valence_top_at": "near k = (0.12, 0, 0.26)", "conduction_bottom_at": "Γ", "valence_spin_splitting_meV": 0, "valence_spin_splitting_coefficient_α_eV_Å": 0, "conduction_spin_splitting_meV": 0, "conduction_spin_splitting_coefficient_α_eV_Å": 0}, "structure": {"cell": {"a": 9.337, "b": 6.928, "c": 5.386, "beta": 100.32}, "sites": [["Tl", "4i", 0.3197, 0, 0.5537], ["Hg", "2a", 0, 0, 0], ["F", "4i", 0.1951, 0, 0.8506], ["F", "4i", 0.4453, 0, 0.2538], ["F", "8j", 0.1417, 0.1907, 0.3325]], "relaxed_in": "r²SCAN", "starting_structure": "a calculated one from the Alexandria database"}, "ground_state": {"method": "r²SCAN", "program": "dft", "energy_above_hull_meV_per_atom": 35, "magnetic_order": "none"}, "notes_on_the_results": {"notes": ["Without the coupling, neither edge is a threefold level that lies clear of the other bands, so no split-off energy is given."]}, "run_times": {"this_property": ["r²SCAN+SOC single point with band energies (11 atoms, 60 k-points, with a search for the band edges over many further k-points): 21 s on 16 vCPUs (Intel Xeon)."]}}